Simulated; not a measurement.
{"formula": "MgO", "space_group": "Fm-3m", "property": "point defect", "of": {"defect": "Cr on Mg's site"}, "method": {"name": "HSE06 supercell at one k-point, with the atoms relaxed from where r²SCAN left them after a search in PBEsol, and corrected for its size", "program": "VASP 6.6.1, with our DFT code for the band gap and the permittivities, and pydefect 0.10.1 for the correction", "known_error": "Twelve levels of V to Ni in five semiconductors, none an oxide or halide, lay 0.2 eV too near the valence band on average and up to 0.75; those tests had no relaxation in the hybrid. This method failed a later check on 3d metals on a host atom's site, though it would have passed without the cases in Ge. It missed 10 of 29 measured levels, and we allowed at most a fifth. With each missed one put at a band edge, it was off by 22% of the gap on average, and a guess of mid-gap by 22%. That leaves out 16 more, which it hadn't settled or hadn't been run for. Of the 14 in hosts other than Ge it missed 1, and was off by 9%, against that guess's 22%."}, "notes": ["VASP then relaxed the perfect cell and nine of the defect's structures in HSE06, on the same lattice. The perfect cell's atoms hardly moved. The valence-band top is the perfect cell's highest level, moved by r²SCAN's step from its k-point to the true top, and the gap of 6.5 eV is HSE06's by our DFT code.", "Only the nearest neighbours are listed, so longer bonds may be left out.", "The remaining notes are on the crystal's structure and ground state.", "The gap in r²SCAN is typically 20 to 30% too narrow, by our tests."], "caution": "Some of these results are doubtful; see the notes after them.", "values": {"stable_charges": null, "transition_levels": null}, "structure": {"cell": {"a": 4.204}, "sites": [["Mg", "4a", 0, 0, 0], ["O", "4b", 0.5, 0.5, 0.5]], "relaxed_in": "r²SCAN", "starting_structure": "a measured one from the Crystallography Open Database"}, "ground_state": {"method": "r²SCAN", "program": "our DFT code", "energy_above_hull_meV_per_atom": 0, "magnetic_order": "none"}, "notes_on_the_results": {"notes": ["Charges from +4 to −2 were calculated, in a supercell of 78 atoms whose images lie 9.9 Å apart. There, at one mean-value k-point, away from Γ, VASP relaxed 43 defect structures with PBEsol, and then, with r²SCAN, the best at each charge that the defect held. A relaxation stops, often at its first step in the second functional, once it is predicted to gain under 4 meV more in the first or 8 meV in the second, and that gain is counted. One that runs out of steps may have up to 50 meV left. The size correction (after Kumagai and Oba) uses a static permittivity of 9.8.", "The defect's levels aren't settled, since at a charge of −1 a run didn't finish or didn't settle. The study goes on without counting those runs of the defect, so none of the numbers below is settled.", "As the Fermi level rises through the gap, the defect's charge goes from +2 to +1, then 0. (+2/+1) lies 0.49 eV above the valence-band top and 6.05 eV below the conduction-band bottom. (+1/0) lies 4.44 eV above the valence-band top and 2.10 eV below the conduction-band bottom.", "Counting from the valence-band top, the study from r²SCAN's energies, in the same gap, has (+2/+1) at 0.90 eV; (+1/0) at 4.82 eV.", "At a charge of +2, with two unpaired electrons and 94% of the atoms' spin on one Cr, it has 6 O at 1.92 to 1.99 Å, where Mg had 6 O at 2.10 Å. At a charge of +1, with three unpaired electrons and 99% of the atoms' spin on one Cr, it has 6 O at 2.02 Å, where Mg had 6 O at 2.10 Å. At a charge of 0, with four unpaired electrons and 96% of the atoms' spin on one Cr, it has 6 O at 2.09 to 2.25 Å, where Mg had 6 O at 2.10 Å.", "The defect's own relaxation in HSE06 gained 0.10 eV at +4, 0.05 eV at +3, 0.02 eV at +2, 0.00 eV at +1, 0.01 eV at 0, 0.01 eV at −1 and 0.06 eV at −2.", "At a charge of 0 the defect can capture a hole from the valence-band top, which frees 4.44 eV. Its luminescence isn't settled, since its levels aren't, so these numbers are only for information. The atoms then move, by 1.5 amu^½ Å in mass-weighted distance, and give 1.62 eV to phonons, so the emission peaks at 2.82 eV. Of that relaxation, 0.51 eV is the correction for the cell's size, mostly for the ions' polarisation beyond it. The motion and its forces are only those within the cell. By the forces that set off that motion, the phonons' mean energy is 70 meV, and so the Huang–Rhys factor is 23. That makes the band 0.79 eV wide at half its height in the cold, and 0.85 eV at 300 K. The two states' parabolas cross 1.2 eV up, which is the classical barrier to capture without light. Any error in HSE06's gap passes into these energies.", "At a charge of +2, 0, −1 and −2 at least one starting structure didn't settle, or rearranged the whole cell, and is left out. Where Cr has a partly filled d or f shell, its levels are less sure, since its starting structures and spins come from semilocal functionals, and a hybrid too can misplace such a shell.", "No functional gave this defect settled charges or levels, so there are none to compare. The defect wasn't calculated in DD-RSH-CAM.", "Across a series of dopants on Mg's site in this crystal, r²SCAN and HSE06 mostly agree on the trend of the levels that both give as values. Among 6 dopants, 26 pairs of those levels have the same charges and lie at least 5% of the gap apart in some functional, and both put 25 of these pairs in the same order. That leaves out any level that one of them doesn't settle, on which they may agree less. On whether a dopant can turn positive, negative, both or neither anywhere in the gap, they agree for 7 of the 9 whose stable charges both give. DD-RSH-CAM has too few of those levels to be compared.", "The remaining notes are on the crystal's structure and ground state.", "Learned potentials relaxed some other structures of this formula and put them higher, and DFT didn't calculate them, so one may still be lower."]}, "run_times": {"this_property": ["Our DFT code, r²SCAN single point (2 atoms, 8×8×8 k-mesh): 4 s on 4 vCPUs (Intel Xeon).", "Our DFT code, HSE06 single point (2 atoms, 7×7×7 k-mesh): 2 s on 16 vCPUs (Intel Xeon).", "Our DFT code, r²SCAN single point with band energies (2 atoms, 10×10×10 k-mesh, bands at 4 k-points): 6 s on 4 vCPUs (Intel Xeon).", "Our DFT code, r²SCAN DFPT Γ-point phonons, permittivity and Born charges with their ground state (2 atoms, 8×8×8 k-mesh, further k-points of its own for the field's response): 7 s on 4 vCPUs (Intel Xeon).", "pydefect, finite-size charge corrections, 45 runs: 2 to 3 s each on 4 vCPUs, summing to 1.7 min.", "Its runs, timed or not, include those on the perfect crystal, and the semilocal search for the defect's structures."]}}